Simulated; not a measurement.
{"conductor": "Cu (fcc)", "boundary": "Σ39 (752)[-111] symmetric tilt boundary", "disorientation_deg": 32.2, "series": ["The resistance of grain boundaries in Cu (fcc): symmetric tilt about [-111]", "The resistance of the Σ39 (752)[-111] symmetric tilt boundary in cubic conductors"], "method": "Landauer transmission at zero bias between two semi-infinite perfect crystals, from plane-wave PAW DFT in our DFT code, in r²SCAN, PBEsol and LAK (the meta-GGA of Lebeda, Aschebrock and Kümmel), all on one structure. The junction's potential comes from a slab of 237 atoms, with about 15 Å or more of each crystal, k-points that span 38 Å or more, a Gaussian smearing of 0.1 eV and no search for lower electronic states. Each crystal's potential comes from a bulk run of its own. The plane waves fade out smoothly around 450 eV in r²SCAN, 360 eV in PBEsol and 570 eV in LAK. The conductance per area, G, is averaged over the electrons' energies at 300 K, with the atoms at rest, and is summed over 816 inequivalent k-points in r²SCAN, which the program refined. With G₁ and G₂ the perfect crystals' ballistic conductances, the specific resistance is 1/G − (1/G₁ + 1/G₂)/2, a formula that takes the arriving electrons' directions to be randomised. 1 fΩ m² is 10⁻¹⁵ Ω m². In r²SCAN, PBEsol and LAK we left out the program's second self-consistent run, at 300 K and on refined k-points.", "structure_found_by": "The clean boundary is flat, ordered and at 0 K. 1,353 trials on interatomic potentials, ranked by the learned potential PET-MAD, proposed its forms. r²SCAN relaxed the best in a periodic bicrystal, whose boundaries are about 12 Å apart, and this is the lowest that ended soundly, or the simplest that ties with it. It was then set between two perfect crystals at r²SCAN's lattice, which were held at the offset of that bicrystal's grains, and r²SCAN relaxed the 18 Å between them again, in a slab with about 7 Å or more of each.", "tests": "On 15 ordered grain boundaries in 11 conductors, 25 Å of each crystal in the slab changed the resistance by at most 0.5%. Relaxing a region about 10 Å thicker around each of those boundaries changed its resistance by at most 2%. As a second code, SIESTA with TBtrans repeated 200 of our smaller ordered boundaries in PBEsol, on the same structures and by the same formula. Of those, 95 had a guest, and 183 were drawn at random. It gave no result on 2 more. Our DFT code's whole resistance differed from SIESTA's by a median 1.3%, and by at most 20%.", "lab_check": "This method missed its lab check. As a share of what measured polycrystals show for each boundary crossed, which is itself uncertain by up to twofold, the median resistance of clean coincidence boundaries was about 90% in Al, 20% in Cu and 20% in Ni. Against less certain measurements it was about 50% in Au and 80% in Mo. Aluminium's coherent twin resisted 9 times as much as in its one measurement, in each of two programs. Earlier studies by this method missed too, as real boundaries in bulk metals resisted more than the calculated ones.", "results": {"r²SCAN": {"specific_resistance_fOhm_m2": 0.147, "conductance_per_fOhm_m2": 0.9849, "perfect_crystal's_ballistic_conductance_per_fOhm_m2": 1.15, "percent_of_channels_reflected": 14.4, "program's_estimate_of_the_k_sum's_error_in_the_conductance_percent": 0.5}, "PBEsol": {"specific_resistance_fOhm_m2": 0.145, "conductance_per_fOhm_m2": 0.9875, "perfect_crystal's_ballistic_conductance_per_fOhm_m2": 1.15, "percent_of_channels_reflected": 14.3, "program's_estimate_of_the_k_sum's_error_in_the_conductance_percent": 0.4}, "LAK": {"specific_resistance_fOhm_m2": 0.151, "conductance_per_fOhm_m2": 0.9789, "perfect_crystal's_ballistic_conductance_per_fOhm_m2": 1.15, "percent_of_channels_reflected": 14.8, "program's_estimate_of_the_k_sum's_error_in_the_conductance_percent": 0.5}}, "range_across_methods_as_percent_of_their_mean": 4.4, "resistivity_that_one_such_boundary_across_a_line_every_10_nm_would_add_uOhm_cm": {"r²SCAN": 1.47, "PBEsol": 1.45, "LAK": 1.51}, "the_boundary": {"about": "In r²SCAN, for the clean boundary in the periodic bicrystal. A bond joins atoms within 3.05 Å. An atom is disturbed if its neighbours lie, as a root mean square, over a tenth of the shortest bond from their places in either grain.", "lattice_constants_A": [3.576, 3.576, 3.576], "energy_J_m2": 0.961, "excess_volume_A3_per_A2": 0.29, "repeat's_area_A2": 56.5, "the_boundary's_plane_is": "a mirror", "disturbed_atoms_per_nm2": 35.4, "net_bonds_missing_per_nm2": 21.3, "shortest_distances_A": {"bicrystal": {"Cu–Cu": 2.25}, "bulk": {"Cu–Cu": 2.53}}}, "its_electrons": {"method": "r²SCAN", "percent_reflected_at_0.15_eV_below_the_Fermi_level_at_it_and_0.15_eV_above": [13, 14, 16], "least_and_most_Bader_charge_e": {"between_the_crystals": {"Cu": [-0.08, 0.09]}, "in_the_lower_crystal": {"Cu": 0.0}}}, "structure": {"repeat_in_the_plane_A": [[6.1932, 0.0, 0.0], [0.0, 9.1162, 0.0]], "lower_crystal": {"fills_the_heights_below_A": 3.156, "vectors_A": [[6.1932, 0.0, 0.0], [0.0, 9.1162, 0.0], [2.0644, -3.8568, 0.2024]], "atoms_A": [["Cu", 3.099, 0.006, 6.092]]}, "atoms_between_A": [["Cu", 5.162, 8.418, 3.257], ["Cu", 1.035, 4.562, 3.456], ["Cu", 3.1, 0.708, 3.664], ["Cu", 5.159, 5.965, 3.86], ["Cu", 1.037, 2.111, 4.061], ["Cu", 3.098, 7.371, 4.278], ["Cu", 5.162, 3.509, 4.474], ["Cu", 1.034, 8.773, 4.672], ["Cu", 3.096, 4.915, 4.883], ["Cu", 5.163, 1.056, 5.072], ["Cu", 1.033, 6.317, 5.264], ["Cu", 3.104, 2.462, 5.498], ["Cu", 5.159, 7.714, 5.685], ["Cu", 1.034, 3.86, 5.883], ["Cu", 3.096, 0.012, 6.105], ["Cu", 5.158, 5.261, 6.282], ["Cu", 1.041, 1.419, 6.474], ["Cu", 3.101, 6.67, 6.715], ["Cu", 5.164, 2.802, 6.91], ["Cu", 1.028, 8.067, 7.085], ["Cu", 3.094, 4.212, 7.328], ["Cu", 5.157, 0.354, 7.49], ["Cu", 1.042, 5.621, 7.662], ["Cu", 3.116, 1.767, 7.961], ["Cu", 5.156, 7.001, 8.123], ["Cu", 1.031, 3.158, 8.319], ["Cu", 3.079, 8.424, 8.548], ["Cu", 5.149, 4.561, 8.695], ["Cu", 1.044, 0.727, 8.841], ["Cu", 3.13, 5.955, 9.182], ["Cu", 5.171, 2.079, 9.374], ["Cu", 1.025, 7.333, 9.497], ["Cu", 3.073, 3.529, 9.799], ["Cu", 5.129, 8.767, 9.875], ["Cu", 1.033, 4.966, 10.011], ["Cu", 3.175, 1.054, 10.484], ["Cu", 5.19, 6.299, 10.642], ["Cu", 1.05, 2.402, 10.772], ["Cu", 3.063, 7.671, 10.971], ["Cu", 5.162, 3.862, 11.04], ["Cu", 1.018, -0.004, 11.089], ["Cu", 3.356, 5.425, 12.209], ["Cu", 5.279, 1.526, 12.204], ["Cu", 1.047, 6.766, 12.209], ["Cu", 3.139, 2.861, 12.211], ["Cu", 5.13, 8.192, 12.212], ["Cu", 1.137, 4.319, 12.211], ["Cu", 1.016, 9.104, 13.335], ["Cu", 5.16, 3.854, 13.382], ["Cu", 3.062, 7.663, 13.449], ["Cu", 1.048, 2.395, 13.646], ["Cu", 5.19, 6.292, 13.775], ["Cu", 3.175, 1.046, 13.932], ["Cu", 1.03, 4.957, 14.412], ["Cu", 5.127, 8.757, 14.549], ["Cu", 3.07, 3.521, 14.623], ["Cu", 1.023, 7.325, 14.926], ["Cu", 5.169, 2.07, 15.046], ["Cu", 3.128, 5.947, 15.24], ["Cu", 1.042, 0.719, 15.581], ["Cu", 5.146, 4.552, 15.726], ["Cu", 3.076, 8.415, 15.872], ["Cu", 1.028, 3.148, 16.103], ["Cu", 5.153, 6.991, 16.298], ["Cu", 3.113, 1.757, 16.459], ["Cu", 1.038, 5.611, 16.76], ["Cu", 5.154, 0.344, 16.933], ["Cu", 3.091, 4.202, 17.093], ["Cu", 1.024, 8.057, 17.339], ["Cu", 5.16, 2.791, 17.511], ["Cu", 3.097, 6.66, 17.707], ["Cu", 1.038, 1.407, 17.948], ["Cu", 5.155, 5.251, 18.139], ["Cu", 3.092, 0.001, 18.313], ["Cu", 1.031, 3.85, 18.539], ["Cu", 5.154, 7.703, 18.738], ["Cu", 3.101, 2.452, 18.922], ["Cu", 1.029, 6.306, 19.158], ["Cu", 5.159, 1.045, 19.351], ["Cu", 3.092, 4.904, 19.539], ["Cu", 1.029, 8.762, 19.753], ["Cu", 5.159, 3.498, 19.946], ["Cu", 3.093, 7.36, 20.144], ["Cu", 1.033, 2.1, 20.36], ["Cu", 5.154, 5.953, 20.562], ["Cu", 3.094, 0.697, 20.754], ["Cu", 1.03, 4.551, 20.967], ["Cu", 5.158, 8.406, 21.167], ["Cu", 3.096, 3.149, 21.362]], "upper_crystal": {"fills_the_heights_above_A": 21.468, "vectors_A": [[-6.1932, 0.0, 0.0], [0.0, -9.1162, 0.0], [-2.0644, 3.8568, 0.2024]], "atoms_A": [["Cu", 3.094, 9.11, 18.331]]}}, "run_times": ["r²SCAN relaxation between two leads, in our DFT code (159 atoms): 19 s on one H200.", "r²SCAN transmission in our DFT code (237 atoms): 3,876 s on 32 vCPUs (AMD EPYC).", "PBEsol transmission in our DFT code (237 atoms): 9,665 s on 32 vCPUs (Intel Xeon).", "LAK transmission in our DFT code, in which at least one calculation stopped for want of memory (237 atoms): 441 s on 32 vCPUs (AMD EPYC).", "LAK transmission in our DFT code (237 atoms): 500 s on one H100."]}